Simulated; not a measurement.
{"formula": "AgTiVO5", "space_group": "C2/c", "property": "phonon spectrum", "method": {"name": "harmonic phonons by finite displacements in r²SCAN", "program": "Our DFT code for the forces and phonopy 4.13 for the interpolation, with our own scripts for the force constants and sums", "known_error": "In our tests of r²SCAN, 11 of 136 crystals with a measured structure had an imaginary mode, and in 7 crystals whose lowest mode was at 20i to 73i cm⁻¹, VASP's lay within 9 cm⁻¹ of it."}, "notes": ["The force constants are from frozen waves at 6 distinct wavevectors, on a superlattice that is at least 11 Å across.", "The LO–TO splitting is from Born charges and ε∞ found by perturbation theory in our DFT code with r²SCAN.", "The zone's boundary is listed only where a wave doubles the cell.", "The dispersion's lines are in the reciprocal axes of the conventional cell, and run from Γ up to the wave that doubles the primitive cell. A point with * is interpolated, which is least sure for the lowest branches, and can make a real mode imaginary. At ζ = 0 the longitudinal modes have their shift for that direction.", "A negative frequency is an imaginary one.", "Wavevectors q are in the reciprocal axes of the conventional cell. After ≡ comes the shortest equivalent one.", "The remaining notes are on the crystal's structure and ground state.", "r²SCAN puts Cu's and Ag's filled d levels too high, so such a compound's gap is typically 0.8 to 1.5 eV too narrow, and can close."], "caution": "Some of these results are doubtful; see the notes after them.", "values": {"has_imaginary_modes": true, "most_imaginary_frequency_cm-1": -206, "most_imaginary_at": "Γ", "highest_frequency_cm-1": 940, "optical_frequencies_at_gamma_cm-1": [-206, -31, 52, 54, 79, 82, 95, 101, 119, 132, 143, 146, 177, 195, 199, 220, 221, 233, 259, 261, 263, 278, 316, 318, 326, 328, 359, 361, 373, 381, 385, 396, 399, 415, 446, 521, 671, 734, 740, 742, 745, 757, 865, 890, 914], "frequencies_at_zone_boundary_cm-1": {"q = (1, 0, 0) ≡ (0, 1, 0)": [-203, 44, 47, 49, 62, 72, 85, 98, 103, 123, 126, 137, 158, 159, 191, 204, 205, 209, 209, 210, 231, 233, 257, 262, 287, 289, 329, 335, 342, 359, 360, 369, 377, 393, 398, 401, 423, 442, 524, 656, 733, 737, 782, 784, 861, 864, 902, 919], "q = (1/2, 1/2, 0)": [-202, 38, 49, 50, 63, 69, 76, 91, 94, 105, 106, 131, 155, 160, 175, 180, 185, 194, 208, 224, 228, 238, 263, 277, 289, 290, 317, 334, 345, 350, 368, 376, 386, 396, 402, 406, 429, 443, 525, 676, 734, 745, 752, 768, 835, 871, 896, 937], "q = (1/2, 1/2, 1/2)": [6, 50, 53, 59, 63, 82, 86, 87, 89, 119, 144, 162, 172, 177, 185, 187, 203, 212, 230, 241, 259, 263, 264, 268, 302, 309, 328, 341, 358, 364, 372, 373, 390, 391, 396, 406, 420, 439, 581, 637, 733, 743, 763, 765, 824, 864, 903, 940], "q = (0, 0, 1/2)": [45, 45, 54, 54, 66, 66, 80, 80, 102, 102, 146, 146, 155, 155, 189, 189, 206, 206, 225, 225, 258, 258, 277, 277, 307, 307, 330, 330, 370, 370, 372, 372, 382, 382, 408, 408, 449, 449, 632, 632, 740, 740, 741, 741, 870, 870, 917, 917], "q = (1, 0, 1/2) ≡ (0, 1, 1/2)": [49, 49, 60, 60, 76, 76, 108, 108, 130, 130, 155, 155, 176, 176, 198, 198, 210, 210, 231, 231, 249, 249, 277, 277, 307, 307, 331, 331, 350, 350, 372, 372, 383, 383, 392, 392, 435, 435, 583, 583, 734, 734, 783, 783, 861, 861, 916, 916]}, "dispersion_cm-1": {"(ζ, 0, 0)": {"ζ = 0": [-206, -31, 0, 0, 0, 52, 55, 82, 87, 95, 101, 119, 132, 143, 146, 181, 199, 220, 221, 233, 247, 259, 261, 278, 316, 318, 322, 328, 357, 359, 373, 381, 385, 386, 399, 415, 445, 446, 521, 671, 740, 742, 744, 745, 865, 890, 903, 914], "ζ = 1/2*": [-201, 29, 46, 51, 63, 63, 80, 97, 104, 109, 117, 145, 149, 161, 162, 183, 185, 195, 206, 231, 237, 249, 262, 273, 295, 296, 305, 331, 357, 362, 367, 370, 375, 385, 387, 408, 427, 442, 519, 683, 741, 744, 756, 763, 841, 870, 913, 915], "ζ = 1": [-203, 44, 47, 49, 62, 72, 85, 98, 103, 123, 126, 137, 158, 159, 191, 204, 205, 209, 209, 210, 231, 233, 257, 262, 287, 289, 329, 335, 342, 359, 360, 369, 377, 393, 398, 401, 423, 442, 524, 656, 733, 737, 782, 784, 861, 864, 902, 919]}, "(0, ζ, 0)": {"ζ = 0": [-206, -31, 0, 0, 0, 52, 54, 79, 82, 95, 103, 119, 132, 146, 150, 177, 195, 220, 221, 233, 259, 261, 263, 274, 310, 316, 318, 326, 359, 361, 369, 376, 381, 385, 396, 415, 446, 455, 531, 671, 734, 740, 745, 757, 865, 890, 897, 914], "ζ = 1/2*": [-205, -51, 40, 48, 52, 67, 78, 82, 99, 103, 119, 132, 144, 166, 174, 186, 188, 198, 210, 233, 242, 251, 269, 280, 285, 313, 314, 328, 346, 369, 369, 375, 378, 391, 395, 404, 427, 450, 528, 662, 728, 738, 763, 776, 859, 875, 909, 916], "ζ = 1": [-203, 44, 47, 49, 62, 72, 85, 98, 103, 123, 126, 137, 158, 159, 191, 204, 205, 209, 209, 210, 231, 233, 257, 262, 287, 289, 329, 335, 342, 359, 360, 369, 377, 393, 398, 401, 423, 442, 524, 656, 733, 737, 782, 784, 861, 864, 902, 919]}, "(0, 0, ζ)": {"ζ = 0": [-31, 0, 0, 0, 52, 54, 68, 82, 95, 101, 105, 132, 143, 144, 146, 179, 199, 220, 221, 233, 259, 259, 261, 278, 292, 316, 318, 328, 359, 361, 373, 377, 381, 385, 399, 415, 446, 521, 579, 671, 735, 740, 742, 745, 865, 890, 896, 914], "ζ = 1/4*": [18, 34, 40, 47, 54, 69, 80, 80, 97, 103, 133, 137, 148, 154, 180, 185, 195, 206, 215, 234, 245, 265, 273, 278, 298, 315, 327, 328, 344, 366, 370, 380, 383, 396, 397, 414, 442, 493, 595, 662, 737, 740, 742, 744, 867, 877, 909, 917], "ζ = 1/2": [45, 45, 54, 54, 66, 66, 80, 80, 102, 102, 146, 146, 155, 155, 189, 189, 206, 206, 225, 225, 258, 258, 277, 277, 307, 307, 330, 330, 370, 370, 372, 372, 382, 382, 408, 408, 449, 449, 632, 632, 740, 740, 741, 741, 870, 870, 917, 917]}}, "density_of_states": {"bin_width_cm-1": 50, "percent_of_modes": [4, 12, 7, 10, 9, 8, 7, 13, 5, 2, 1, 0, 1, 1, 5, 4, 1, 3, 4], "percent_imaginary": 1.1}, "mean_frequency_cm-1": null, "zero_point_energy_meV_per_atom": null, "vibrational_entropy_J_per_K_mol_atoms": null, "isochoric_heat_capacity_J_per_K_mol_atoms": null}, "structure": {"cell": {"a": 6.849, "b": 8.91, "c": 7.201, "beta": 113.61}, "sites": [["Ag", "4e", 0, 0.3223, 0.25], ["Ti", "4a", 0, 0, 0], ["V", "4e", 0, 0.6787, 0.25], ["O", "4e", 0, 0.061, 0.25], ["O", "8f", 0.0977, 0.2067, 0.6161], ["O", "8f", 0.1994, 0.4328, 0.9123]], "relaxed_in": "r²SCAN", "starting_structure": "a calculated one from the Alexandria database"}, "ground_state": {"method": "r²SCAN", "program": "our DFT code", "energy_above_hull_meV_per_atom": 27, "magnetic_order": "none"}, "notes_on_the_results": {"notes": ["There are imaginary modes at 3 of the 6 wavevectors that were calculated. The lowest calculated mode is 206i cm⁻¹ at Γ. It has 67% of its kinetic energy on Ti and 29% on O, and moves the atoms mostly along c. Ti moves furthest. So the crystal would distort at 0 K, unless zero-point motion prevents it. Heat can make such a structure stable, which harmonic phonons can't show.", "The optical frequencies at Γ are without the shift of the longitudinal modes, which takes none above the highest.", "The sums over the modes don't count as values, since they need every mode to be real. With every imaginary mode, which is 1.1% of all, taken as a real one of the same size, the sums over the zone give a mean frequency of 344 cm⁻¹, a zero-point energy of 64.0 meV per atom, and at 298 K an entropy of 23.5 and a heat capacity of 19.3 J/(K·mol of atoms). The lowest gap in the spectrum runs from 692 to 728 cm⁻¹."]}, "run_times": {"this_property": ["Our DFT code, r²SCAN single point (16 atoms, 128 k-points): 29 s on 4 vCPUs (Intel Xeon).", "Our DFT code, r²SCAN single point, 122 runs: from 9 s (16 atoms, 128 k-points) to 37 s (32 atoms, 64 k-points) on 16 vCPUs (AMD EPYC), summing to 47 min.", "Our DFT code, r²SCAN DFPT permittivity and Born charges with their ground state (16 atoms, 84 k-points, further k-points of its own for the field's response): 29 s on 16 vCPUs (AMD EPYC).", "phonopy, phonon spectrum and thermal properties from given force constants (16 atoms): 5 s on 4 vCPUs (AMD EPYC).", "phonopy, phonon density of states from given force constants (16 atoms): 3 s on 4 vCPUs (AMD EPYC).", "phonopy, phonon dispersion from given force constants (16 atoms): 1 s on 4 vCPUs (AMD EPYC).", "Together these used 13 vCPU-hours."]}}